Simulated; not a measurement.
{"formula": "La2CuMnO6", "space_group": "C2/m", "property": "relaxed structure and formation energy", "method": {"name": "r²SCAN+U (U = 1.7 eV on Mn)", "program": "dft", "known_error": "On oxides and halides with a U in our tests, it missed measured formation enthalpies by 0.03 eV per atom and volumes by 1% on average. Its competing phases and elements may have used any of our builds. Put on one zero, their energies agreed within 0.13 meV per atom in nine of ten, but about one magnetic run in fifty ended in another state."}, "notes": ["A learned potential took the relaxation's first steps, and DFT finished it. No distortion of lower symmetry was looked for, except any that an order of spins or orbitals brings, so the crystal may be unstable against one.", "The hull is built from a list of measured and predicted phases of these elements, in the same method. Most of those were relaxed by a learned potential and then loosely by DFT, which in a few left the potential's cell as it was.", "The energies of the metals with a U, and of O₂, F₂ and Cl₂, each have a shift that is fitted to measured formation enthalpies.", "A label such as O1 counts that element's sites, in the structure's order.", "The formation energy is relative to double hcp La, fcc Cu, Mn's fitted energy and O₂'s fitted energy.", "r²SCAN binds monovalent Cu in oxides too weakly against divalent Cu and the metal, by about 0.1 eV for each Cu atom in our test against measurement. So it makes Cu₂O unstable against CuO and Cu, though the real one is stable.", "Its gap is called direct or indirect in the zone of the magnetic cell, which is twice as large as the crystal's primitive cell and folds its bands.", "r²SCAN+U can choose the wrong magnetic order, or give one to a crystal that really has none."], "caution": "Some of these results are doubtful; see the notes after them.", "values": {"formation_energy_eV_per_atom": -2.714, "energy_above_hull_meV_per_atom": 0, "band_gap_eV": 0.38, "gap_is_direct": false, "least_direct_gap_eV": 0.58, "density_g_per_cm3": 6.93, "volume_Å3_per_atom": 11.8, "magnetic_order": "antiferromagnetic", "kind_of_order_is_decided_in_this_method": true, "net_moment_μB_per_formula_unit": 0.0, "dimensions_of_bonding": 3, "is_polar": false, "nearest_neighbours_Å": {"Mn–O": 1.89, "Cu–O": 1.96, "La–O": 2.37}, "neighbours": {"La": "12 O at 2.37 to 3.07 Å [distorted LaO₁₂ cuboctahedron]", "Cu": "6 O (4 at 1.96 and 2 at 2.24 Å) [CuO₆ octahedron, uneven bonds]", "Mn": "6 O (2 at 1.89 and 4 at 1.92 Å) [MnO₆ octahedron]", "O1": "1 Mn at 1.89 Å, 1 Cu at 2.24 Å and 3 La (1 at 2.37 and 2 at 2.73 Å)", "O2": "1 Mn at 1.92 Å, 1 Cu at 1.96 Å (Mn–O–Cu 160°) and 4 La (2 at 2.52, 1 at 3.05 and 1 at 3.07 Å)"}, "shortest_distances_of_other_pairs_Å": {"La–Cu": 3.35, "La–Mn": 3.35, "La–La": 3.75, "Cu–Mn": 3.82}, "lowest_mixture_of_other_formulas": [{"formula": "La4CuMn3O12", "space_group": "P-1", "share_of_atoms": 0.667, "formation_energy_eV_per_atom": -2.868, "structure_is_by_analogy": true}, {"formula": "LaCuO3", "space_group": "R-3c", "share_of_atoms": 0.333, "formation_energy_eV_per_atom": -2.355, "structure_is_from": "the Materials Project"}], "energy_above_that_mixture_meV_per_atom": -17}, "structure": {"cell": {"a": 9.728, "b": 5.364, "c": 5.434, "beta": 123.65}, "sites": [["La", "4i", 0.2514, 0, 0.7604], ["Cu", "2a", 0, 0, 0], ["Mn", "2d", 0, 0.5, 0.5], ["O", "4i", 0.2716, 0, 0.3449], ["O", "8j", 0.0422, 0.2522, 0.7885]], "relaxed_in": "r²SCAN+U (U = 1.7 eV on Mn)", "before_relaxation": {"source": "a calculated one from the Alexandria database", "space_group": "R-3", "cell": {"a": 5.598, "c": 13.307}, "sites": [["La", "6c", 0, 0, 0.2503], ["Cu", "3a", 0, 0, 0], ["Mn", "3b", 0, 0, 0.5], ["O", "18f", 0.0124, 0.4373, 0.2489]]}}, "notes_on_the_results": {"notes": ["The crystal's relaxation began in space group R-3 with 10 atoms in the primitive cell, and didn't keep that symmetry.", "Through its 12 O, La shares faces with 6 La, 4 Cu and 4 Mn, and corners with 12 La. Through its 6 O, Cu shares faces with 8 La, and corners with 6 Mn. Through its 6 O, Mn shares faces with 8 La, and corners with 6 Cu.", "Another structure of this formula, one from our own calculations in space group P2_1/c, lies 3 meV per atom above the crystal, which counts as a tie, and has nearly the same volume.", "The starting structure's symmetry leaves electrons in a partly filled degenerate level, so strains that split it were tried too, and led to this state.", "Occupations of the d shells' natural orbitals, out of 1 for each spin, with U = 1.7 eV on Mn: Mn, majority 0.99 × 3, 0.53, 0.51 and minority 0.31, 0.28, 0.13, 0.12 × 2.", "The electrons with a U may settle in several states, and this is the lowest that a search found in this cell.", "The crystal has moments on Cu, which has no U, and in our tests on such compounds the gap in r²SCAN+U was typically a third of HSE06's."]}, "run_times": {"relaxation_and_ground_state": ["The learned potential PET-OMat, first guess at the structure, which DFT may not use (10 atoms): 6 s on 4 vCPUs (Intel Xeon).", "r²SCAN+U single point, 25 runs: from 11 s (10 atoms, 6×6×6 k-mesh, light settings) to 35 s (10 atoms, 80 k-points, spin-polarised) on 4 vCPUs (AMD EPYC), summing to 8.7 min.", "r²SCAN+U single point, 47 runs (spin-polarised): from 8 s (10 atoms, 210 k-points, light settings) to 2.8 min (40 atoms, 196 k-points) on 16 vCPUs (AMD EPYC), summing to 18 min.", "r²SCAN+U search for the lowest filling of the orbitals, 3 runs (spin-polarised, light settings): from 13 s to 24 s (both of those: 10 atoms, 3×3×3 k-mesh) on 4 vCPUs (AMD EPYC), summing to 52 s.", "r²SCAN+U relaxation, 12 runs (spin-polarised): from 13 s (10 atoms, 7×7×7 k-mesh, 6 steps) to 6.5 min (40 atoms, 84 k-points, 16 steps) on 16 vCPUs (AMD EPYC), summing to 17 min.", "r²SCAN+U single point with band energies, 2 runs (20 atoms, 150 k-points, spin-polarised): 26 s (bands at 37 k-points) and 46 s (bands at 275 k-points) on 16 vCPUs (AMD EPYC).", "Together these used 10 vCPU-hours."]}}